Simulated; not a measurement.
{"formula": "Y2IrSn2", "space_group": "C2/m", "property": "Mössbauer parameters", "of": {"nucleus": "119Sn"}, "method": {"name": "r²SCAN", "program": "dft", "known_error": "In our tests its isomer shifts missed 27 measured ones by 0.12 mm/s on average, and its splittings were typically a quarter off, and too large for tin(II)."}, "notes": ["The parameters are for atoms at rest. Velocities are for the γ ray of 23.87 keV. The splitting has the sign of eQVzz, for the excited level's tabulated quadrupole moment Q of −132 mb (Stone, IAEA, INDC(NDS)-0833, 2021). A site's number counts its element's sites in the structure's order.", "The isomer shift is against CaSnO₃ or SnO₂, from the density at the nucleus by a straight line that is fitted to the measured shifts of 27 sites. How well it ranks similar crystals hasn't been tested.", "Spin–orbit coupling is left out, which can move the gradients at and beside Ir and Sn. In our tests it moved some heavy elements' by next to nothing, and Bi's in Bi₂Se₃ by over half."], "values": {"sites": {"Sn1": {"isomer_shift_mm_per_s": 1.68, "quadrupole_splitting_mm_per_s": -1.49, "Vzz_1e21_V_per_m2": 17.7, "asymmetry": 0.29, "Vzz_axis": "at 78° to its shortest bond (to Ir)"}, "Sn2": {"isomer_shift_mm_per_s": 1.77, "quadrupole_splitting_mm_per_s": -1.24, "Vzz_1e21_V_per_m2": 15.0, "asymmetry": 0.13, "Vzz_axis": "along c (towards a neighbouring Sn)"}}, "mean_isomer_shift_mm_per_s": 1.72}, "structure": {"cell": {"a": 10.922, "b": 4.481, "c": 10.962, "beta": 115.99}, "sites": [["Y", "4i", 0.0009, 0, 0.1704], ["Y", "4i", 0.1875, 0, 0.6291], ["Ir", "4i", 0.2765, 0, 0.1741], ["Sn", "4i", 0.3436, 0, 0.9523], ["Sn", "4i", 0.4712, 0, 0.6167]], "relaxed_in": "r²SCAN", "starting_structure": "a calculated one from the Open Quantum Materials Database"}, "ground_state": {"method": "r²SCAN", "program": "dft", "energy_above_hull_meV_per_atom": 0, "magnetic_order": "none"}, "notes_on_the_results": {"notes": ["By Löwdin's projections, Sn1's valence shell holds 1.36 s and 2.95 p electrons, of which the p orbital along the axis of Vzz holds 0.86 electrons, and the two across it 1.04 each on average; Sn2's valence shell holds 1.34 s and 3.17 p electrons, of which the p orbital along the axis of Vzz holds 0.90 electrons, and the two across it 1.14 each on average. These counts move charge from anions to cations, so they compare only between sites with like neighbours, and to about 0.03 electron. In our tests such counts followed large changes of a gradient, but not always those of about 10%. In a few test crystals an s electron was worth about +3.6 mm/s of shift, and a p electron −0.4."]}, "run_times": {"this_property": ["r²SCAN single point with electric field gradients, 2 runs (10 atoms): 20 s (960 k-points) and 29 s (1,620 k-points) on 16 vCPUs (AMD EPYC).", "r²SCAN single point (10 atoms, 450 k-points): 15 s on 16 vCPUs (AMD EPYC).", "Together these used 17 vCPU-minutes."]}}